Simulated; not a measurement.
{"formula": "CaMg2Pt", "space_group": "Cmcm", "property": "relaxed structure and formation energy", "method": {"name": "r²SCAN", "program": "our DFT code", "known_error": "On alloys and other crystals with few anions or none in our tests, it missed measured formation enthalpies by 0.05 eV per atom and volumes by 1.5% on average. Its competing phases and elements may have used any of our builds. Put on one zero, their energies agreed within 0.13 meV per atom in nine of ten, but about one magnetic run in fifty ended in another state."}, "notes": ["A learned potential took the relaxation's first steps, and DFT finished it. No distortion of lower symmetry was looked for, except any that an order of spins or orbitals brings, so the crystal may be unstable against one.", "The values with spin–orbit coupling rest on a further run, with no atom moved. All the others leave it out. In our tests on six compounds, our DFT code and VASP differed by 0.01 eV per atom on average in the coupling's effect on the formation energy.", "The hull is built from a list of measured and predicted phases of these elements, in the same method. Most of those were relaxed by a learned potential and then loosely by DFT, which in a few left the potential's cell as it was.", "In our tests the cohesive energies of 22 transition metals missed by 0.4 eV per atom on average, and a compound carries its elements' errors in proportion.", "The states at the Fermi level are averaged over about 0.1 eV.", "The formation energy is relative to fcc Ca, hcp Mg and fcc Pt."], "values": {"formation_energy_eV_per_atom": -0.678, "energy_above_hull_meV_per_atom": 0, "cohesive_energy_eV_per_atom": 3.47, "band_gap_eV": 0.0, "states_at_fermi_level_per_eV_per_atom": 0.55, "unenhanced_sommerfeld_coefficient_mJ_per_K2_per_mol_of_atoms": 1.29, "density_g_per_cm3": 5.2, "volume_Å3_per_atom": 22.66, "magnetic_order": "none", "formation_energy_with_spin_orbit_eV_per_atom": -0.659, "band_gap_with_spin_orbit_eV": 0.0, "states_at_fermi_level_with_spin_orbit_per_eV_per_atom": 0.53, "dimensions_of_bonding": 3, "is_polar": false, "nearest_neighbours_Å": {"Mg–Pt": 2.74, "Ca–Pt": 3.04}, "neighbours": {"Ca": "3 Pt (1 at 3.04 and 2 at 3.09 Å) and 10 Mg (2 at 3.37, 4 at 3.46 and 4 at 3.48 Å)", "Mg": "3 Pt at 2.74 Å, 4 Mg (2 at 3.01, 1 at 3.08 and 1 at 3.50 Å) and 5 Ca (1 at 3.37, 2 at 3.46 and 2 at 3.48 Å)", "Pt": "6 Mg at 2.74 Å and 3 Ca (1 at 3.04 and 2 at 3.09 Å)"}, "lowest_mixture_of_other_formulas": [{"formula": "CaMgPt", "space_group": "Pnma", "share_of_atoms": 0.562, "formation_energy_eV_per_atom": -0.872, "structure_is_by_analogy": true}, {"formula": "Mg3Pt", "space_group": "P6_3cm", "share_of_atoms": 0.25, "formation_energy_eV_per_atom": -0.62, "structure_is_from": "the Materials Project"}, {"formula": "CaMg2", "space_group": "P6_3/mmc", "share_of_atoms": 0.188, "formation_energy_eV_per_atom": -0.131, "structure_is_from": "the Materials Project"}], "energy_above_that_mixture_meV_per_atom": -9}, "structure": {"cell": {"a": 4.258, "b": 10.55, "c": 8.072}, "sites": [["Ca", "4c", 0, 0.0564, 0.25], ["Mg", "8f", 0, 0.3404, 0.0591], ["Pt", "4c", 0, 0.768, 0.25]], "relaxed_in": "r²SCAN", "before_relaxation": {"source": "a calculated one from the Open Quantum Materials Database", "space_group": "Cmcm", "cell": {"a": 4.259, "b": 10.567, "c": 8.091}, "sites": [["Ca", "4c", 0, 0.0573, 0.25], ["Mg", "8f", 0, 0.343, 0.058], ["Pt", "4c", 0, 0.769, 0.25]]}}, "notes_on_the_results": {"notes": ["Another structure of this formula, one built by analogy with a form of CaPdCd₂, in space group Pnma, lies 4 meV per atom below the crystal, which counts as a tie, and its volume is about 2% smaller.", "The relaxed crystal is itself among the listed phases, one from OQMD.", "No moments survive from a start with parallel spins."]}, "run_times": {"relaxation_and_ground_state": ["The learned potential PET-MAD, first guess at the structure, which DFT may not use (8 atoms): 12 s on 4 vCPUs (AMD EPYC).", "Our DFT code, r²SCAN single point, 4 runs (8 atoms): from 14 s (240 k-points, light settings) to 23 s (240 k-points, spin-polarised, light settings) on 4 vCPUs (Intel Xeon), summing to 79 s.", "Our DFT code, r²SCAN relaxation (8 atoms, 240 k-points, 5 steps): 11 s on 16 vCPUs (Intel Xeon).", "Our DFT code, r²SCAN single point with band energies (8 atoms, 240 k-points, bands at 204 k-points): 8 s on 16 vCPUs (AMD EPYC).", "Our DFT code, r²SCAN single point with density of states (8 atoms, 108 k-points, 864-point k-mesh for the density of states): 37 s on 4 vCPUs (Intel Xeon).", "Our DFT code, r²SCAN+SOC single point with density of states (8 atoms, 108 k-points, 864-point k-mesh for the density of states): 30 s on 16 vCPUs (Intel Xeon).", "Together these used 22 vCPU-minutes."]}}